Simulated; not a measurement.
{"formula": "Pd3InO6", "space_group": "Cmmm", "property": "relaxed structure and formation energy", "method": {"name": "r²SCAN", "program": "dft", "known_error": "On oxides and halides in our tests, it missed measured formation enthalpies by 0.07 eV per atom and volumes by 1% on average. Its competing phases and elements may have used any of our builds. Put on one zero, their energies agreed within 0.13 meV per atom in nine of ten, but about one magnetic run in fifty ended in another state."}, "notes": ["A learned potential took the relaxation's first steps, and DFT finished it. No distortion of lower symmetry was looked for, except any that an order of spins or orbitals brings, so the crystal may be unstable against one.", "The hull is built from a list of measured and predicted phases of these elements, in the same method. Most of those were relaxed by a learned potential and then loosely by DFT, which in a few left the potential's cell as it was.", "In our tests the cohesive energies of 22 transition metals missed by 0.4 eV per atom on average, and a compound carries its elements' errors in proportion.", "The states at the Fermi level are averaged over about 0.1 eV.", "A label such as Pd1 counts that element's sites, in the structure's order.", "The formation energy is relative to fcc Pd (ferromagnetic in r²SCAN, unlike the real metal; the moments lower that metal by about 10 meV per Pd atom), tetragonal In and O₂ molecules.", "Our list of phases has no other structure of this formula, so none was compared.", "Without a U, r²SCAN can turn an insulating oxide or halide with moments into a metal.", "r²SCAN can give a metal moments that are too large, or that the real one lacks, and can choose the wrong order."], "values": {"formation_energy_eV_per_atom": -0.875, "energy_above_hull_meV_per_atom": 20, "cohesive_energy_eV_per_atom": 4.05, "band_gap_eV": 0.0, "states_at_fermi_level_per_eV_per_atom": 0.18, "unenhanced_sommerfeld_coefficient_mJ_per_K2_per_mol_of_atoms": 0.43, "density_g_per_cm3": 7.58, "volume_Å3_per_atom": 11.61, "magnetic_order": "antiferromagnetic", "kind_of_order_is_decided_in_this_method": true, "net_moment_μB_per_formula_unit": 0.0, "dimensions_of_bonding": 3, "is_polar": false, "nearest_neighbours_Å": {"Pd–O": 1.96, "In–O": 2.23}, "neighbours": {"Pd1": "4 O at 1.96 Å [PdO₄ square, angles 82 to 98°]", "Pd2": "6 O (2 at 2.02 and 4 at 2.07 Å) [PdO₆ octahedron, angles 74 to 106°]", "In": "8 O (4 at 2.23 and 4 at 2.40 Å) [InO₈ cube]", "O1": "2 Pd at 2.02 Å (121° apart) and 2 In at 2.23 Å", "O2": "3 Pd (1 at 1.96 and 2 at 2.07 Å) and 1 In at 2.40 Å"}, "shortest_distances_of_other_pairs_Å": {"Pd–Pd": 3.31, "In–In": 3.31, "Pd–In": 3.47}, "lowest_mixture_of_other_formulas": [{"formula": "Pd2In2O7", "space_group": "Fd-3m", "share_of_atoms": 0.55, "formation_energy_eV_per_atom": -1.183, "structure_is_from": "Alexandria"}, {"formula": "Pd2O3", "space_group": "Cmmm", "share_of_atoms": 0.25, "formation_energy_eV_per_atom": -0.51, "structure_is_from": "OQMD"}, {"formula": "PdO", "space_group": "P4_2/mmc", "share_of_atoms": 0.2, "formation_energy_eV_per_atom": -0.586, "structure_is_from": "the Materials Project"}], "energy_above_that_mixture_meV_per_atom": 20}, "structure": {"cell": {"a": 7.031, "b": 9.973, "c": 3.31}, "sites": [["Pd", "2a", 0, 0, 0], ["Pd", "4f", 0.25, 0.25, 0.5], ["In", "2b", 0.5, 0, 0], ["O", "4j", 0, 0.3499, 0.5], ["O", "8p", 0.2108, 0.1281, 0]], "relaxed_in": "r²SCAN", "before_relaxation": {"source": "a calculated one from the Alexandria database", "space_group": "Cmmm", "cell": {"a": 7.133, "b": 10.098, "c": 3.368}, "sites": [["Pd", "2a", 0, 0, 0], ["Pd", "4f", 0.25, 0.25, 0.5], ["In", "2b", 0.5, 0, 0], ["O", "4j", 0, 0.3503, 0.5], ["O", "8p", 0.2107, 0.1282, 0]]}}, "notes_on_the_results": {"notes": ["Through its 4 O, Pd1 shares edges with 2 In, and corners with 8 Pd (Pd–O–Pd 119°). Through its 6 O, Pd2 shares edges with 2 Pd and 4 In, and corners with 6 Pd (Pd–O–Pd 119 to 121°). Through its 8 O, In shares edges with 10 Pd and 2 In.", "The relaxed crystal is itself among the listed phases, one from Alexandria.", "Its electrons could fill whole bands, but these overlap the next by at least 1.07 eV."]}, "run_times": {"relaxation_and_ground_state": ["The learned potential PET-MAD, first guess at the structure, which DFT may not use (10 atoms): 18 s on 4 vCPUs (AMD EPYC).", "r²SCAN single point, 7 runs (10 atoms): from 6 s (105 k-points, spin-polarised) to 21 s (240 k-points, spin-polarised, light settings) on 4 vCPUs (AMD EPYC), summing to 91 s.", "r²SCAN single point, 8 runs (spin-polarised): from 9 s (20 atoms, 5×5×5 k-mesh, light settings) to 17 s (10 atoms, 768 k-points) on 16 vCPUs (AMD EPYC), summing to 92 s.", "r²SCAN relaxation, 2 runs (10 atoms, spin-polarised): 13 s (324 k-points, 6 steps) and 22 s (768 k-points, 4 steps) on 16 vCPUs (AMD EPYC).", "r²SCAN single point with band energies (10 atoms, 768 k-points, bands at 540 k-points, spin-polarised): 32 s on 16 vCPUs (AMD EPYC).", "Together these used 50 vCPU-minutes."]}}